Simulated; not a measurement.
{"formula": "Fr2PtH2", "space_group": "I4/mmm", "property": "spin–orbit splittings at the band edges", "method": {"name": "r²SCAN with spin–orbit coupling", "program": "dft", "known_error": "In our tests on 11 semiconductors with no atom heavier than tellurium, r²SCAN's split-off energies were typically 5% under the measured ones (in Carrier and Wei, arXiv:cond-mat/0403409), while its gaps are usually too narrow, and its spin splittings have had only one test against measurement (Sakano et al., arXiv:1205.3005)."}, "notes": ["The bands, and so the gap, were made self-consistent with spin–orbit coupling, with no atom moved.", "The crystal has an inversion, which with time reversal keeps every level twofold, so no band's spins are split.", "Coordinates of k are in the reciprocal axes of the conventional cell.", "The remaining notes are on the crystal's structure and ground state.", "Nearly all the compounds of Fr from which the hull is built are copies of like elements' compounds, so a missing competing phase is likelier than usual.", "The gap in r²SCAN+rVV10 is typically 20 to 30% too narrow, by our tests.", "With spin–orbit coupling a gap in r²SCAN+rVV10 is usually too narrow, so it needn't be nearer the real one than the gap without."], "structure": {"cell": {"a": 4.442, "c": 13.386}, "sites": [["Fr", "4e", 0, 0, 0.3607], ["Pt", "2a", 0, 0, 0], ["H", "4e", 0, 0, 0.1241]], "relaxed_in": "r²SCAN+rVV10", "starting_structure": "a guess, made by putting other elements into another crystal's structure, with its cell estimated from like compounds, by learned potentials and a fit to DFT's volumes"}, "values": {"r²SCAN_gap_without_the_coupling_eV": 1.62, "r²SCAN_gap_with_the_coupling_eV": 1.29, "valence_top_at": "zone-boundary point k = (0.5, 0.5, 0.5)", "conduction_bottom_at": "near k = (0.44, 0, 0)", "valence_spin_splitting_meV": 0, "valence_spin_splitting_coefficient_α_eV_Å": 0, "conduction_spin_splitting_meV": 0, "conduction_spin_splitting_coefficient_α_eV_Å": 0}, "ground_state": {"method": "r²SCAN+rVV10", "program": "dft", "energy_above_hull_meV_per_atom": 0, "magnetic_order": "none"}, "notes_on_the_results": {"notes": ["Without the coupling, neither edge is a threefold level that lies clear of the other bands, so no split-off energy is given."]}, "run_times": {"this_property": ["r²SCAN single point, 2 runs (5 atoms): 7 s (75 k-points) and 10 s (288 k-points) on 4 vCPUs (Intel Xeon).", "r²SCAN single point with band energies, 4 runs (5 atoms, 75 k-points): from 4 s to 6 s (both of those: bands at 11 k-points) on 4 vCPUs (Intel Xeon), summing to 21 s.", "r²SCAN+SOC single point with band energies (5 atoms, 75 k-points, with a search for the band edges over many further k-points): 31 s on 16 vCPUs (Intel Xeon).", "Together these used 11 vCPU-minutes."]}}